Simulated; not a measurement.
{"formula": "Cs3SrMg2H9", "space_group": "P-3m1", "property": "electric field gradients and quadrupole couplings", "method": {"name": "r²SCAN", "program": "dft", "known_error": "In our tests on 74 crystals, 83 quadrupole couplings of various elements lay typically 10% from the measured ones, and within 25% four times in five, though small ones can be far off."}, "notes": ["The gradients are for atoms at rest. Vzz is the tensor's principal value of largest size. A coupling is the size of eQVzz/h, for the isotope's tabulated quadrupole moment Q (Stone, IAEA, INDC(NDS)-0833, 2021). A site's number counts its element's sites in the structure's order.", "Our tests had no ²H.", "The remaining notes are on the crystal's structure and ground state.", "The gap in r²SCAN is typically 20 to 30% too narrow, by our tests."], "values": {"sites": {"Cs1": {"Vzz_1e21_V_per_m2": 7.21, "asymmetry": 0.0, "isotope": "133Cs", "quadrupole_coupling_size_MHz": 0.598, "highest_NQR_line_MHz": 0.128}, "Cs2": {"Vzz_1e21_V_per_m2": -2.86, "asymmetry": 0.0, "isotope": "133Cs", "quadrupole_coupling_size_MHz": 0.237, "highest_NQR_line_MHz": 0.051}, "Sr": {"Vzz_1e21_V_per_m2": -0.77, "asymmetry": 0.0, "isotope": "87Sr", "quadrupole_coupling_size_MHz": 5.69, "highest_NQR_line_MHz": 0.948}, "Mg": {"Vzz_1e21_V_per_m2": 0.14, "asymmetry": 0.0, "Vzz_axis": "along c", "isotope": "25Mg", "quadrupole_coupling_size_MHz": 0.675, "highest_NQR_line_MHz": 0.202}, "H1": {"Vzz_1e21_V_per_m2": 0.27, "asymmetry": 0.07, "isotope": "2H", "quadrupole_coupling_size_MHz": 0.019, "highest_NQR_line_MHz": 0.014}, "H2": {"Vzz_1e21_V_per_m2": 0.43, "asymmetry": 0.02, "isotope": "2H", "quadrupole_coupling_size_MHz": 0.03, "highest_NQR_line_MHz": 0.022}}}, "structure": {"cell": {"a": 6.235, "c": 7.659}, "sites": [["Cs", "1a", 0, 0, 0], ["Cs", "2d", "1/3", "2/3", 0.3246], ["Sr", "1b", 0, 0, 0.5], ["Mg", "2d", "1/3", "2/3", 0.8388], ["H", "3e", 0.5, 0, 0], ["H", "6i", 0.1826, 0.8174, 0.6886]], "relaxed_in": "r²SCAN", "starting_structure": "a calculated one from the Alexandria database"}, "ground_state": {"method": "r²SCAN", "program": "dft", "energy_above_hull_meV_per_atom": 47, "magnetic_order": "none"}, "run_times": {"this_property": ["r²SCAN single point with electric field gradients (15 atoms, 144 k-points): 10 s on 4 vCPUs (Intel Xeon)."]}}